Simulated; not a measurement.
{"formula": "Cs2NaErF6", "space_group": "Fm-3m", "property": "elastic stiffness", "method": {"name": "r²SCAN, from the stresses under strains of about 1% with the atoms relaxed, at 0 K", "program": "our DFT code", "known_error": "In our tests of r²SCAN on semiconductors and insulators without moments, the bulk modulus was typically 6% from the measured one (167 crystals), and the shear modulus 4%, mostly too high (57)."}, "notes": ["The constants are the independent ones, in Voigt's notation.", "The first three moduli are a polycrystal's, as Hill's means of Reuss's and Voigt's bounds, and they give the sound speeds and the Debye temperature. The hydrostatic bulk modulus is a single crystal's, in the limit of zero pressure. The minimum conductivity is Cahill's estimate of what vibrations alone would carry in the same solid fully disordered, at high temperature, and isn't the crystal's.", "An elastically stable crystal can still have unstable vibrations.", "With 4f held in the core, any softening from those electrons' order or their response to a strain is left out. In our tests on 19 such crystals of trivalent lanthanides, eight of them elements, the bulk modulus was typically 4% from the measured one.", "The remaining notes are on the crystal's structure and ground state.", "Er is calculated as trivalent, with its 4f electrons held in the core, so their moment and levels are left out. Its PAW file is pslibrary's, regenerated with an added f projector that was set by agreement with VASP.", "The gap in r²SCAN is usually too narrow, but the 4f levels that are left out, above all Pr's and Tb's, can really lie inside a wide gap, and make the real one narrower still."], "values": {"bulk_modulus_GPa": 38.8, "shear_modulus_GPa": 21.3, "young_modulus_GPa": 54.0, "poisson_ratio": 0.27, "elastically_stable": true, "elastic_constants_GPa": {"C11": 65.6, "C12": 25.5, "C44": 22.2}, "density_g_per_cm3": 5.22, "hydrostatic_bulk_modulus_GPa": 38.8, "bulk_modulus_bounds_GPa": [38.8, 38.8], "shear_modulus_bounds_GPa": [21.2, 21.3], "universal_anisotropy_index": 0.02, "bulk_over_shear_modulus": 1.82, "young_moduli_along_x_y_z_GPa": [51.3, 51.3, 51.3], "linear_compressibilities_along_x_y_z_per_TPa": [8.58, 8.58, 8.58], "longitudinal_sound_speed_km_per_s": 3.59, "transverse_sound_speed_km_per_s": 2.02, "mean_sound_speed_km_per_s": 2.25, "debye_temperature_K": 255, "minimum_lattice_thermal_conductivity_W_per_m_K": 0.61}, "structure": {"cell": {"a": 8.986}, "sites": [["Cs", "8c", 0.25, 0.25, 0.25], ["Na", "4a", 0, 0, 0], ["Er", "4b", 0.5, 0.5, 0.5], ["F", "24e", 0.2608, 0, 0]], "relaxed_in": "r²SCAN", "starting_structure": "a calculated one from the Materials Project"}, "ground_state": {"method": "r²SCAN", "program": "our DFT code", "energy_above_hull_meV_per_atom": 0, "magnetic_order_without_4f_moments": "none"}, "run_times": {"this_property": ["Our DFT code, r²SCAN relaxation in a fixed cell for the elastic constants, 3 runs (10 atoms, 5×5×5 k-mesh): from 10 s (2 steps) to 14 s (3 steps) on 4 vCPUs (AMD EPYC), summing to 38 s."]}}